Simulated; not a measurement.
{"formula": "La2MoMnSi2C", "space_group": "Cm", "property": "Bader charges", "method": {"name": "r²SCAN, with Bader's analysis of the density", "program": "our DFT code", "known_error": "In our tests on over 100 crystals, our DFT code's and VASP's mean charges of an element differed by 0.01 e in the median, and by about 0.3 e at most, in perchlorates, where our DFT code's match a calculation with all the electrons."}, "notes": ["A Bader charge is not an oxidation state: in a salt it's usually smaller, and in an alloy it also counts how the atoms share the space.", "Our own script averages the atoms' charges, and gives any maximum of the density on a bond between two like atoms of a non-metal or metalloid to those atoms.", "Electrons between the atoms, as in an electride, count as an atom's unless the density has a maximum there.", "The remaining notes are on the crystal's structure and ground state.", "r²SCAN can give a metal moments that are too large, or that the real one lacks, and can choose the wrong order."], "values": {"mean_charges_e": {"La": 1.53, "Mo": 0.38, "Mn": 0.44, "Si": -1.15, "C": -1.6}, "mean_basin_volumes_Å3": {"La": 22.0, "Mo": 17.6, "Mn": 13.8, "Si": 23.8, "C": 15.1}}, "structure": {"cell": {"a": 11.331, "b": 4.108, "c": 7.349, "beta": 126.13}, "sites": [["La", "2a", 0, 0, 0], ["La", "2a", 0.1262, 0, 0.5998], ["Mo", "2a", 0.3639, 0, 0.222], ["Mn", "2a", 0.7618, 0, 0.3799], ["Si", "2a", 0.3974, 0, 0.5888], ["Si", "2a", 0.7233, 0, 0.0081], ["C", "2a", 0.5568, 0, 0.2931]], "relaxed_in": "r²SCAN", "starting_structure": "a calculated one from the Open Quantum Materials Database"}, "ground_state": {"method": "r²SCAN", "program": "our DFT code", "energy_above_hull_meV_per_atom": 27, "magnetic_order": "antiferromagnetic"}, "run_times": {"this_property": ["Our DFT code, r²SCAN single point with Bader charges (14 atoms, 384 k-points, spin-polarised): 1.7 min on 16 vCPUs (Intel Xeon)."]}}